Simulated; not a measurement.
{"formula": "SrNiIr2Ga4", "space_group": "R-3m", "property": "electric field gradients and quadrupole couplings", "method": {"name": "r²SCAN", "program": "our DFT code", "known_error": "These runs use's own PAW data, which differ from the ground state's."}, "notes": ["The gradients are for atoms at rest. Vzz is the tensor's principal value of largest size. A coupling is the size of eQVzz/h, for the isotope's tabulated quadrupole moment Q (Stone, IAEA, INDC(NDS)-0833, 2021). A site's number counts its element's sites in the structure's order.", "Spin–orbit coupling is left out, which can move the gradients at and beside Ir. In our tests it moved some heavy elements' by next to nothing, and Bi's in Bi₂Se₃ by over half."], "caution": "Some of these results are doubtful; see the notes after them.", "values": {"sites": {"Sr": {"Vzz_1e21_V_per_m2": -0.67, "asymmetry": 0.0, "isotope": "87Sr", "quadrupole_coupling_size_MHz": 4.98, "highest_NQR_line_MHz": 0.83}, "Ni": {"Vzz_1e21_V_per_m2": 1.1, "asymmetry": 0.0, "isotope": "61Ni", "quadrupole_coupling_size_MHz": 4.32, "highest_NQR_line_MHz": 2.16}, "Ir": {"Vzz_1e21_V_per_m2": 1.84, "asymmetry": 0.0, "Vzz_axis": "along c (towards a neighbouring Ga)", "isotope": "191Ir", "quadrupole_coupling_size_MHz": 36.4, "highest_NQR_line_MHz": 18.2}, "Ga1": {"Vzz_1e21_V_per_m2": 2.26, "asymmetry": 0.0, "isotope": "69Ga", "quadrupole_coupling_size_MHz": 9.36, "highest_NQR_line_MHz": 4.68}, "Ga2": {"Vzz_1e21_V_per_m2": 1.61, "asymmetry": 0.0, "isotope": "69Ga", "quadrupole_coupling_size_MHz": 6.67, "highest_NQR_line_MHz": 3.33}}}, "structure": {"cell": {"a": 4.2, "c": 27.467}, "sites": [["Sr", "3a", 0, 0, 0], ["Ni", "3b", 0, 0, 0.5], ["Ir", "6c", 0, 0, 0.2272], ["Ga", "6c", 0, 0, 0.1345], ["Ga", "6c", 0, 0, 0.409]], "relaxed_in": "r²SCAN", "starting_structure": "a calculated one from the Alexandria database"}, "ground_state": {"method": "r²SCAN", "program": "our DFT code", "energy_above_hull_meV_per_atom": 72, "magnetic_order": "none"}, "notes_on_the_results": {"notes": ["At Ir, a coarser mesh of k-points changes the gradient by 14%.", "By Löwdin's projections in our DFT code, Ir's d orbitals hold 8.15 electrons, and dxy + dx²−y² − (dxz + dyz)/2 − dz² is −0.04, with z along the axis of Vzz. These counts move charge from anions to cations, so they compare only between sites with like neighbours, and to about 0.03 electron. A positive imbalance makes Vzz more positive, but uneven p orbitals, which aren't counted, often outweigh it.", "The gradient at Ir is less sure than the known error says.", "The gradient at Ni is less sure than the known error says. In our repeats of gradients over 0.3 × 10²¹ V/m² that passed our other checks, our DFT code's and VASP's sizes differed by over a quarter at 17 of 48 sites of Ni, against 4% of the sites of most other elements.", "At Sr, Ni, Ga1 and Ga2, a coarser mesh of k-points may change the gradient by up to a quarter, or by 0.04 × 10²¹ V/m² where it is small."]}, "run_times": {"this_property": ["Our DFT code, r²SCAN single point with electric field gradients (8 atoms, 3,267 k-points): 71 s on 4 vCPUs (Intel Xeon).", "Our DFT code, r²SCAN single point with electric field gradients on a coarser k-mesh as a check (8 atoms, 1,350 k-points): 24 s on 4 vCPUs (Intel Xeon).", "Our DFT code, r²SCAN single point (8 atoms, 722 k-points): 31 s on 4 vCPUs (Intel Xeon).", "Together these used 8.4 vCPU-minutes."]}}